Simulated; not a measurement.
{"formula": "Pd3VTe4", "space_group": "P-43m", "property": "Bader charges", "method": {"name": "r²SCAN+rVV10, with Bader's analysis of the density", "program": "our DFT code", "known_error": "In our tests on over 100 crystals, our DFT code's and VASP's mean charges of an element differed by 0.01 e in the median, and by about 0.3 e at most, in perchlorates, where our DFT code's match a calculation with all the electrons."}, "notes": ["A Bader charge is not an oxidation state: in a salt it's usually smaller, and in an alloy it also counts how the atoms share the space.", "Our own script averages the atoms' charges, and gives any maximum of the density on a bond between two like atoms of a non-metal or metalloid to those atoms.", "Electrons between the atoms, as in an electride, count as an atom's unless the density has a maximum there.", "The values leave out spin–orbit coupling.", "The remaining notes are on the crystal's structure and ground state.", "r²SCAN+rVV10 can give a metal moments that are too large, or that the real one lacks, and can choose the wrong order."], "values": {"mean_charges_e": {"Pd": -0.29, "V": 1.16, "Te": -0.07}, "mean_basin_volumes_Å3": {"Pd": 22.2, "V": 11.8, "Te": 33.3}}, "structure": {"cell": {"a": 5.959}, "sites": [["Pd", "3c", 0, 0.5, 0.5], ["V", "1b", 0.5, 0.5, 0.5], ["Te", "4e", 0.2446, 0.2446, 0.2446]], "relaxed_in": "r²SCAN+rVV10", "starting_structure": "a calculated one, made by putting other elements into a structure from the Materials Project or the Crystallography Open Database and relaxing it with the learned potential PET-OMat"}, "ground_state": {"method": "r²SCAN+rVV10", "program": "our DFT code", "energy_above_hull_meV_per_atom": 137, "magnetic_order": "ferromagnetic"}, "run_times": {"this_property": ["Our DFT code, r²SCAN+rVV10 single point with Bader charges (8 atoms, 500 k-points, spin-polarised): 75 s on 16 vCPUs (AMD EPYC)."]}}